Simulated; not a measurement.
{"material": "amorphous Nb₀.₇Ga₀.₃O₂.₂ on 4H-SiC", "family": "amorphous insulators on GaN and silicon carbide", "design": {"channel": "4H-SiC", "host": "Nb", "guest": "Ga", "share": 0.3, "nitrogen": 0}, "what": "one periodic stack of amorphous Nb₀.₇Ga₀.₃O₂.₂ and 4H-SiC(0001), with two interfaces", "formula": "Ga9Nb21C120H24O78Si120", "method": "Quenched from the melt with the learned potential PET-MAD, and partly relaxed in r²SCAN with the channel's inner planes held. The barriers use this stack's line-up, HSE06 edges for the channel, and dielectric-dependent PBE0 edges for the vibrating glass. The channel is two mirrored halves, whose backs are capped with hydrogen and face each other across a gap.", "check_against_measurements": {"summary": "Barriers for holes were compared with 18 photoemission values from three groups, mostly of simple oxides on GaN. A change of insulator within one group's values was 0.63 eV off, against 1.03 eV for predicting no change, but among the metal oxides alone it was hardly better than predicting no change. Barriers for electrons failed the same check (1.6 eV off, no better than no change), and oxynitrides, the interface's own dipole and the other properties are unchecked.", "properties": {"barrier for holes": {"bar": "missed, with an error in a change of 0.63 eV, where 0.5 was allowed and predicting no change gives 1.03", "least_change_taken_as_resolved": "0.65 eV"}}, "failed": {"barrier for electrons": "an error in a change of 1.63 eV, against a bar of 0.50 and 1.60 for predicting no change"}}, "known_limit": "Against 12 measured cases on GaN and SiC, ten of this method's conduction edges were within about 0.8 eV, as often high as low. MgO's was about 3 eV too low, and that of an oxide of Al and Ti 1.5 eV too high. So a change in the barrier for electrons between insulators was no better than predicting none.", "caveats": ["By our own rule, a cell is partly crystallised if its cations' strongest Bragg peak is over half a perfect crystal's. Glassy ones have 0.15 to 0.4 of it, and some lie between.", "The hybrid's gaps of these glasses can miss those of real films by about 2 eV either way. Silica's is 9.9 eV against a measured 8.9 (Afanas'ev and Stesmans, 2000), and MgO's barriers on GaN are 2.3 eV for holes and 0.1 for electrons, against a measured 1.2 and 2.8 (Supardan and colleagues, 2019)."], "quench_ps": 13.8, "partly_crystallised": false, "strongest_bragg_peak_of_the_cations": 0.334, "barriers_ev": {"electrons": 0.316, "holes": 2.215}, "r2scan_gap_at_one_k_point_ev": 1.893, "largest_force_left_ev_angstrom": 0.06, "structure_from_learned_potential": {"lattice_angstrom": [[9.228, 5.328, 0.0], [-9.228, 5.328, 0.0], [0.0, 0.0, 47.573]], "sites_fractional": [["Si", 0.9985, 0.5026, 0.5774], ["Si", 0.1684, 0.8374, 0.5757], ["Si", 0.9986, 0.9995, 0.5768], ["Si", 0.1626, 0.3347, 0.5768], ["Si", 0.3336, 0.6703, 0.5766], ["Si", 0.3301, 0.1717, 0.5778], ["Si", 0.4976, 0.5004, 0.5734], ["Si", 0.6689, 0.8306, 0.5772], ["Si", 0.4989, 0.0032, 0.5747], ["Si", 0.6617, 0.3318, 0.5764], ["Si", 0.8348, 0.6679, 0.574], ["Si", 0.8246, 0.1669, 0.5772], ["C", 0.1667, 0.6682, 0.5631], ["C", 0.3325, 0.0054, 0.5633], ["C", 0.1642, 0.1677, 0.5634], ["C", 0.3303, 0.5021, 0.5631], ["C", 0.5022, 0.8348, 0.5638], ["C", 0.4969, 0.3324, 0.5626], ["C", 0.6666, 0.6667, 0.562], ["C", 0.8315, 0.0012, 0.5643], ["C", 0.6639, 0.169, 0.5619], ["C", 0.8302, 0.498, 0.5632], ["C", 0.0005, 0.8358, 0.5622], ["C", 0.9951, 0.3337, 0.5642], ["Si", 0.1666, 0.6666, 0.5234], ["Si", 0.3329, 0.0015, 0.5234], ["Si", 0.1662, 0.1665, 0.5236], ["Si", 0.3321, 0.5003, 0.5232], ["Si", 0.5006, 0.8334, 0.5235], ["Si", 0.4993, 0.3322, 0.523], ["Si", 0.6668, 0.6671, 0.5227], ["Si", 0.833, 0.0004, 0.5238], ["Si", 0.6666, 0.1675, 0.5229], ["Si", 0.8327, 0.4991, 0.5233], ["Si", 0.0004, 0.8342, 0.5229], ["Si", 0.9988, 0.3332, 0.5239], ["C", 0.1667, 0.5, 0.51], ["C", 0.3333, 0.8333, 0.51], ["C", 0.1667, 1.0, 0.51], ["C", 0.3333, 0.3333, 0.51], ["C", 0.5, 0.6667, 0.51], ["C", 0.5, 0.1667, 0.51], ["C", 0.6667, 0.5, 0.51], ["C", 0.8333, 0.8333, 0.51], ["C", 0.6667, 1.0, 0.51], ["C", 0.8333, 0.3333, 0.51], ["C", 0.0, 0.6667, 0.51], ["C", 0.0, 0.1667, 0.51], ["Si", 0.1667, 0.5, 0.4702], ["Si", 0.3333, 0.8333, 0.4702], ["Si", 0.1667, 1.0, 0.4702], ["Si", 0.3333, 0.3333, 0.4702], ["Si", 0.5, 0.6667, 0.4702], ["Si", 0.5, 0.1667, 0.4702], ["Si", 0.6667, 0.5, 0.4702], ["Si", 0.8333, 0.8333, 0.4702], ["Si", 0.6667, 1.0, 0.4702], ["Si", 0.8333, 0.3333, 0.4702], ["Si", 0.0, 0.6667, 0.4702], ["Si", 0.0, 0.1667, 0.4702], ["C", 0.1667, 0.6667, 0.4569], ["C", 0.3333, 0.0, 0.4569], ["C", 0.1667, 0.1667, 0.4569], ["C", 0.3333, 0.5, 0.4569], ["C", 0.5, 0.8333, 0.4569], ["C", 0.5, 0.3333, 0.4569], ["C", 0.6667, 0.6667, 0.4569], ["C", 0.8333, 0.0, 0.4569], ["C", 0.6667, 0.1667, 0.4569], ["C", 0.8333, 0.5, 0.4569], ["C", 0.0, 0.8333, 0.4569], ["C", 0.0, 0.3333, 0.4569], ["Si", 0.1667, 0.6667, 0.4173], ["Si", 0.3333, 0.0, 0.4173], ["Si", 0.1667, 0.1667, 0.4173], ["Si", 0.3333, 0.5, 0.4173], ["Si", 0.5, 0.8333, 0.4173], ["Si", 0.5, 0.3333, 0.4173], ["Si", 0.6667, 0.6667, 0.4173], ["Si", 0.8333, 0.0, 0.4173], ["Si", 0.6667, 0.1667, 0.4173], ["Si", 0.8333, 0.5, 0.4173], ["Si", 0.0, 0.8333, 0.4173], ["Si", 0.0, 0.3333, 0.4173], ["C", 1.0, 0.5, 0.4042], ["C", 0.1667, 0.8333, 0.4042], ["C", 0.0, 0.0, 0.4042], ["C", 0.1667, 0.3333, 0.4042], ["C", 0.3333, 0.6667, 0.4042], ["C", 0.3333, 0.1667, 0.4042], ["C", 0.5, 0.5, 0.4042], ["C", 0.6667, 0.8333, 0.4042], ["C", 0.5, 1.0, 0.4042], ["C", 0.6667, 0.3333, 0.4042], ["C", 0.8333, 0.6667, 0.4042], ["C", 0.8333, 0.1667, 0.4042], ["Si", 1.0, 0.5, 0.3643], ["Si", 0.1667, 0.8333, 0.3643], ["Si", 0.0, 0.0, 0.3643], ["Si", 0.1667, 0.3333, 0.3643], ["Si", 0.3333, 0.6667, 0.3643], ["Si", 0.3333, 0.1667, 0.3643], ["Si", 0.5, 0.5, 0.3643], ["Si", 0.6667, 0.8333, 0.3643], ["Si", 0.5, 1.0, 0.3643], ["Si", 0.6667, 0.3333, 0.3643], ["Si", 0.8333, 0.6667, 0.3643], ["Si", 0.8333, 0.1667, 0.3643], ["C", 0.1667, 0.6667, 0.3511], ["C", 0.3333, 0.0, 0.3511], ["C", 0.1667, 0.1667, 0.3511], ["C", 0.3333, 0.5, 0.3511], ["C", 0.5, 0.8333, 0.3511], ["C", 0.5, 0.3333, 0.3511], ["C", 0.6667, 0.6667, 0.3511], ["C", 0.8333, 0.0, 0.3511], ["C", 0.6667, 0.1667, 0.3511], ["C", 0.8333, 0.5, 0.3511], ["C", 0.0, 0.8333, 0.3511], ["C", 0.0, 0.3333, 0.3511], ["H", 0.1667, 0.6667, 0.3286], ["H", 0.3333, 0.0, 0.3286], ["H", 0.1667, 0.1667, 0.3286], ["H", 0.3333, 0.5, 0.3286], ["H", 0.5, 0.8333, 0.3286], ["H", 0.5, 0.3333, 0.3286], ["H", 0.6667, 0.6667, 0.3286], ["H", 0.8333, 0.0, 0.3286], ["H", 0.6667, 0.1667, 0.3286], ["H", 0.8333, 0.5, 0.3286], ["H", 0.0, 0.8333, 0.3286], ["H", 0.0, 0.3333, 0.3286], ["Si", 0.9995, 0.506, 0.9996], ["Si", 0.1723, 0.8432, 0.9997], ["Si", 0.0011, 0.0086, 0.9979], ["Si", 0.1715, 0.3395, 0.9999], ["Si", 0.3392, 0.6757, 0.9992], ["Si", 0.3362, 0.1736, 0.9998], ["Si", 0.5039, 0.5067, 0.0004], ["Si", 0.6677, 0.8392, 0.0005], ["Si", 0.5039, 0.007, 0.0008], ["Si", 0.6712, 0.3381, 0.0004], ["Si", 0.8328, 0.6694, 0.0013], ["Si", 0.8354, 0.1723, 0.0003], ["C", 0.1694, 0.6728, 0.012], ["C", 0.3376, 0.0081, 0.0135], ["C", 0.1691, 0.1717, 0.0128], ["C", 0.3353, 0.506, 0.0129], ["C", 0.5022, 0.8398, 0.0139], ["C", 0.503, 0.3378, 0.013], ["C", 0.668, 0.6727, 0.0137], ["C", 0.8355, 0.0054, 0.013], ["C", 0.6702, 0.1718, 0.0137], ["C", 0.8343, 0.5037, 0.0143], ["C", 0.0021, 0.8403, 0.0118], ["C", 0.0038, 0.3389, 0.0124], ["Si", 0.1672, 0.6678, 0.0523], ["Si", 0.3341, 0.0016, 0.053], ["Si", 0.167, 0.1672, 0.0526], ["Si", 0.3333, 0.501, 0.0527], ["Si", 0.5002, 0.8343, 0.0531], ["Si", 0.5004, 0.3338, 0.0528], ["Si", 0.6667, 0.6676, 0.0531], ["Si", 0.8338, 0.0009, 0.0527], ["Si", 0.6673, 0.1673, 0.0531], ["Si", 0.8333, 0.5003, 0.0533], ["Si", 0.0005, 0.835, 0.0523], ["Si", 0.0008, 0.3343, 0.0526], ["C", 0.1667, 0.5, 0.066], ["C", 0.3333, 0.8333, 0.066], ["C", 0.1667, 1.0, 0.066], ["C", 0.3333, 0.3333, 0.066], ["C", 0.5, 0.6667, 0.066], ["C", 0.5, 0.1667, 0.066], ["C", 0.6667, 0.5, 0.066], ["C", 0.8333, 0.8333, 0.066], ["C", 0.6667, 1.0, 0.066], ["C", 0.8333, 0.3333, 0.066], ["C", 0.0, 0.6667, 0.066], ["C", 0.0, 0.1667, 0.066], ["Si", 0.1667, 0.5, 0.1059], ["Si", 0.3333, 0.8333, 0.1059], ["Si", 0.1667, 1.0, 0.1059], ["Si", 0.3333, 0.3333, 0.1059], ["Si", 0.5, 0.6667, 0.1059], ["Si", 0.5, 0.1667, 0.1059], ["Si", 0.6667, 0.5, 0.1059], ["Si", 0.8333, 0.8333, 0.1059], ["Si", 0.6667, 1.0, 0.1059], ["Si", 0.8333, 0.3333, 0.1059], ["Si", 0.0, 0.6667, 0.1059], ["Si", 0.0, 0.1667, 0.1059], ["C", 0.1667, 0.6667, 0.1191], ["C", 0.3333, 0.0, 0.1191], ["C", 0.1667, 0.1667, 0.1191], ["C", 0.3333, 0.5, 0.1191], ["C", 0.5, 0.8333, 0.1191], ["C", 0.5, 0.3333, 0.1191], ["C", 0.6667, 0.6667, 0.1191], ["C", 0.8333, 0.0, 0.1191], ["C", 0.6667, 0.1667, 0.1191], ["C", 0.8333, 0.5, 0.1191], ["C", 0.0, 0.8333, 0.1191], ["C", 0.0, 0.3333, 0.1191], ["Si", 0.1667, 0.6667, 0.1588], ["Si", 0.3333, 0.0, 0.1588], ["Si", 0.1667, 0.1667, 0.1588], ["Si", 0.3333, 0.5, 0.1588], ["Si", 0.5, 0.8333, 0.1588], ["Si", 0.5, 0.3333, 0.1588], ["Si", 0.6667, 0.6667, 0.1588], ["Si", 0.8333, 0.0, 0.1588], ["Si", 0.6667, 0.1667, 0.1588], ["Si", 0.8333, 0.5, 0.1588], ["Si", 0.0, 0.8333, 0.1588], ["Si", 0.0, 0.3333, 0.1588], ["C", 1.0, 0.5, 0.1719], ["C", 0.1667, 0.8333, 0.1719], ["C", 0.0, 0.0, 0.1719], ["C", 0.1667, 0.3333, 0.1719], ["C", 0.3333, 0.6667, 0.1719], ["C", 0.3333, 0.1667, 0.1719], ["C", 0.5, 0.5, 0.1719], ["C", 0.6667, 0.8333, 0.1719], ["C", 0.5, 1.0, 0.1719], ["C", 0.6667, 0.3333, 0.1719], ["C", 0.8333, 0.6667, 0.1719], ["C", 0.8333, 0.1667, 0.1719], ["Si", 1.0, 0.5, 0.2117], ["Si", 0.1667, 0.8333, 0.2117], ["Si", 0.0, 0.0, 0.2117], ["Si", 0.1667, 0.3333, 0.2117], ["Si", 0.3333, 0.6667, 0.2117], ["Si", 0.3333, 0.1667, 0.2117], ["Si", 0.5, 0.5, 0.2117], ["Si", 0.6667, 0.8333, 0.2117], ["Si", 0.5, 1.0, 0.2117], ["Si", 0.6667, 0.3333, 0.2117], ["Si", 0.8333, 0.6667, 0.2117], ["Si", 0.8333, 0.1667, 0.2117], ["C", 0.1667, 0.6667, 0.225], ["C", 0.3333, 0.0, 0.225], ["C", 0.1667, 0.1667, 0.225], ["C", 0.3333, 0.5, 0.225], ["C", 0.5, 0.8333, 0.225], ["C", 0.5, 0.3333, 0.225], ["C", 0.6667, 0.6667, 0.225], ["C", 0.8333, 0.0, 0.225], ["C", 0.6667, 0.1667, 0.225], ["C", 0.8333, 0.5, 0.225], ["C", 0.0, 0.8333, 0.225], ["C", 0.0, 0.3333, 0.225], ["H", 0.1667, 0.6667, 0.2475], ["H", 0.3333, 0.0, 0.2475], ["H", 0.1667, 0.1667, 0.2475], ["H", 0.3333, 0.5, 0.2475], ["H", 0.5, 0.8333, 0.2475], ["H", 0.5, 0.3333, 0.2475], ["H", 0.6667, 0.6667, 0.2475], ["H", 0.8333, 0.0, 0.2475], ["H", 0.6667, 0.1667, 0.2475], ["H", 0.8333, 0.5, 0.2475], ["H", 0.0, 0.8333, 0.2475], ["H", 0.0, 0.3333, 0.2475], ["O", 0.5003, 0.9387, 0.6571], ["O", 0.8652, 0.8759, 0.8165], ["Ga", 0.9893, 0.0209, 0.794], ["Nb", 0.5143, 0.384, 0.6371], ["O", 0.1424, 0.5666, 0.9095], ["Nb", 0.3287, 0.1986, 0.7954], ["O", 0.3364, 0.1819, 0.9639], ["O", 0.5101, 0.1671, 0.9218], ["O", 0.1557, 0.1404, 0.8137], ["O", 0.9624, 0.0008, 0.7126], ["O", 0.2034, 0.741, 0.7608], ["Nb", 0.7884, 0.7615, 0.64], ["O", 0.3693, 0.3531, 0.6627], ["O", 0.7873, 0.1611, 0.611], ["O", 0.95, 0.7406, 0.6571], ["O", 0.9811, 0.5082, 0.966], ["O", 0.002, 0.9984, 0.6116], ["O", 0.3266, 0.196, 0.6132], ["O", 0.56, 0.5043, 0.859], ["Nb", 0.0218, 0.6666, 0.6939], ["O", 0.3154, 0.5064, 0.721], ["O", 0.8197, 0.6522, 0.9674], ["O", 0.3634, 0.6959, 0.9653], ["O", 0.9981, 0.517, 0.6114], ["O", 0.364, 0.8608, 0.9215], ["Ga", 0.4581, 0.2273, 0.6966], ["O", 0.3451, 0.3118, 0.7647], ["Nb", 0.1196, 0.9973, 0.7248], ["Nb", 0.7367, 0.7062, 0.8371], ["Nb", 0.5714, 0.9897, 0.7292], ["O", 0.2095, 0.968, 0.9089], ["O", 0.3604, 0.0419, 0.7904], ["O", 0.8517, 0.6777, 0.6083], ["Ga", 0.4115, 0.4871, 0.6927], ["O", 0.9131, 0.6953, 0.7267], ["O", 0.4228, 0.6401, 0.6692], ["O", 0.6591, 0.0164, 0.9229], ["Nb", 0.5743, 0.5612, 0.8943], ["Nb", 0.2506, 0.6076, 0.7457], ["O", 0.5006, 0.5036, 0.9666], ["O", 0.9511, 0.14, 0.7722], ["O", 0.0533, 0.1611, 0.6626], ["Nb", 0.49, 0.513, 0.7816], ["O", 0.4767, 0.3696, 0.8104], ["Ga", 0.1398, 0.1721, 0.6287], ["Ga", 0.3536, 0.3621, 0.9468], ["O", 0.1743, 0.8409, 0.6097], ["O", 0.4984, 0.4909, 0.6076], ["Nb", 0.8601, 0.55, 0.9397], ["O", 0.826, 0.5935, 0.8335], ["Nb", 0.5169, 0.8216, 0.9385], ["O", 0.1045, 0.7543, 0.8144], ["O", 0.0106, 0.7016, 0.9255], ["O", 0.7761, 0.1638, 0.6642], ["Nb", 0.3257, 0.0136, 0.938], ["Nb", 0.3633, 0.7457, 0.6492], ["Nb", 0.8869, 0.0927, 0.6843], ["O", 0.5198, 0.7023, 0.9125], ["Nb", 0.7465, 0.5091, 0.7278], ["O", 0.5357, 0.2298, 0.6596], ["Ga", 0.0026, 0.3886, 0.8955], ["O", 0.7898, 0.3875, 0.7461], ["O", 0.231, 0.7286, 0.8624], ["O", 0.0113, 0.2368, 0.9101], ["O", 0.5009, 0.0135, 0.6087], ["O", 0.1199, 0.5962, 0.7123], ["O", 0.0004, 0.0301, 0.964], ["O", 0.1534, 0.8741, 0.7034], ["O", 0.6829, 0.3328, 0.9659], ["O", 0.5101, 0.0175, 0.9661], ["O", 0.9833, 0.448, 0.86], ["Ga", 0.0338, 0.6856, 0.6284], ["O", 0.8384, 0.1801, 0.9654], ["O", 0.6391, 0.3161, 0.6119], ["O", 0.5029, 0.1046, 0.7141], ["O", 0.6947, 0.1082, 0.7578], ["O", 0.8303, 0.3573, 0.9179], ["O", 0.177, 0.3323, 0.9643], ["O", 0.8043, 0.8996, 0.6644], ["O", 0.7117, 0.5341, 0.9135], ["O", 0.5496, 0.4249, 0.7065], ["O", 0.684, 0.8085, 0.6114], ["O", 0.6976, 0.9752, 0.7059], ["O", 0.3457, 0.6834, 0.6116], ["Nb", 0.6813, 0.1901, 0.9365], ["Nb", 0.0171, 0.6305, 0.8451], ["O", 0.6507, 0.57, 0.6528], ["O", 0.6408, 0.5624, 0.756], ["O", 0.7221, 0.7584, 0.8732], ["O", 0.17, 0.695, 0.6594], ["Nb", 0.6327, 0.1329, 0.6377], ["Ga", 0.9974, 0.1803, 0.9454], ["Ga", 0.1961, 0.8651, 0.7849], ["O", 0.4346, 0.7983, 0.7352], ["O", 0.8353, 0.4982, 0.6919], ["O", 0.3589, 0.5778, 0.7759], ["O", 0.2747, 0.1649, 0.7113], ["Nb", 0.9048, 0.261, 0.7519], ["O", 0.4003, 0.4058, 0.9109], ["O", 0.0095, 0.7298, 0.8756], ["O", 0.0668, 0.438, 0.7609], ["Nb", 0.1818, 0.7478, 0.8978], ["O", 0.9374, 0.2393, 0.7148], ["O", 0.198, 0.8776, 0.9661], ["O", 0.1004, 0.9665, 0.7666], ["O", 0.5849, 0.6528, 0.8103], ["O", 0.6567, 0.841, 0.9663], ["O", 0.1593, 0.3309, 0.6107]]}, "structure_after_r2scan": {"lattice_angstrom": [[9.228, 5.328, 0.0], [-9.228, 5.328, 0.0], [0.0, 0.0, 47.573]], "sites_fractional": [["Si", 0.9982, 0.4978, 0.577], ["Si", 0.1668, 0.8322, 0.576], ["Si", 0.0013, 0.998, 0.5768], ["Si", 0.1633, 0.3303, 0.577], ["Si", 0.333, 0.6649, 0.5761], ["Si", 0.3305, 0.1667, 0.5762], ["Si", 0.4981, 0.4955, 0.5736], ["Si", 0.6692, 0.8249, 0.5777], ["Si", 0.4977, 0.9978, 0.5745], ["Si", 0.6622, 0.3278, 0.5756], ["Si", 0.8349, 0.6643, 0.5736], ["Si", 0.8244, 0.1616, 0.5771], ["C", 0.1665, 0.6644, 0.5631], ["C", 0.3314, 0.9998, 0.563], ["C", 0.1651, 0.1653, 0.5628], ["C", 0.3309, 0.4979, 0.5631], ["C", 0.5024, 0.8305, 0.564], ["C", 0.4977, 0.329, 0.562], ["C", 0.6661, 0.6624, 0.562], ["C", 0.8317, 0.9968, 0.5646], ["C", 0.6637, 0.1643, 0.5619], ["C", 0.8307, 0.4948, 0.5628], ["C", 0.0005, 0.8327, 0.5622], ["C", 0.9954, 0.3292, 0.5643], ["Si", 0.1666, 0.666, 0.5234], ["Si", 0.3326, 0.0003, 0.5232], ["Si", 0.1663, 0.1663, 0.5233], ["Si", 0.3322, 0.4994, 0.5232], ["Si", 0.501, 0.8326, 0.5235], ["Si", 0.4995, 0.332, 0.5227], ["Si", 0.6667, 0.6664, 0.5227], ["Si", 0.8329, 0.9994, 0.524], ["Si", 0.6665, 0.1667, 0.5228], ["Si", 0.8327, 0.4985, 0.5231], ["Si", 0.0005, 0.8338, 0.523], ["Si", 0.9988, 0.3323, 0.5239], ["C", 0.1667, 0.5, 0.51], ["C", 0.3333, 0.8333, 0.51], ["C", 0.1667, 1.0, 0.51], ["C", 0.3333, 0.3333, 0.51], ["C", 0.5, 0.6667, 0.51], ["C", 0.5, 0.1667, 0.51], ["C", 0.6667, 0.5, 0.51], ["C", 0.8333, 0.8333, 0.51], ["C", 0.6667, 1.0, 0.51], ["C", 0.8333, 0.3333, 0.51], ["C", 0.0, 0.6667, 0.51], ["C", 0.0, 0.1667, 0.51], ["Si", 0.1667, 0.5, 0.4702], ["Si", 0.3333, 0.8333, 0.4702], ["Si", 0.1667, 1.0, 0.4702], ["Si", 0.3333, 0.3333, 0.4702], ["Si", 0.5, 0.6667, 0.4702], ["Si", 0.5, 0.1667, 0.4702], ["Si", 0.6667, 0.5, 0.4702], ["Si", 0.8333, 0.8333, 0.4702], ["Si", 0.6667, 1.0, 0.4702], ["Si", 0.8333, 0.3333, 0.4702], ["Si", 0.0, 0.6667, 0.4702], ["Si", 0.0, 0.1667, 0.4702], ["C", 0.1667, 0.6667, 0.4569], ["C", 0.3333, 0.0, 0.4569], ["C", 0.1667, 0.1667, 0.4569], ["C", 0.3333, 0.5, 0.4569], ["C", 0.5, 0.8333, 0.4569], ["C", 0.5, 0.3333, 0.4569], ["C", 0.6667, 0.6667, 0.4569], ["C", 0.8333, 0.0, 0.4569], ["C", 0.6667, 0.1667, 0.4569], ["C", 0.8333, 0.5, 0.4569], ["C", 0.0, 0.8333, 0.4569], ["C", 0.0, 0.3333, 0.4569], ["Si", 0.1667, 0.6667, 0.4173], ["Si", 0.3333, 0.0, 0.4173], ["Si", 0.1667, 0.1667, 0.4173], ["Si", 0.3333, 0.5, 0.4173], ["Si", 0.5, 0.8333, 0.4173], ["Si", 0.5, 0.3333, 0.4173], ["Si", 0.6667, 0.6667, 0.4173], ["Si", 0.8333, 0.0, 0.4173], ["Si", 0.6667, 0.1667, 0.4173], ["Si", 0.8333, 0.5, 0.4173], ["Si", 0.0, 0.8333, 0.4173], ["Si", 0.0, 0.3333, 0.4173], ["C", 1.0, 0.5, 0.4042], ["C", 0.1667, 0.8333, 0.4042], ["C", 0.0, 0.0, 0.4042], ["C", 0.1667, 0.3333, 0.4042], ["C", 0.3333, 0.6667, 0.4042], ["C", 0.3333, 0.1667, 0.4042], ["C", 0.5, 0.5, 0.4042], ["C", 0.6667, 0.8333, 0.4042], ["C", 0.5, 1.0, 0.4042], ["C", 0.6667, 0.3333, 0.4042], ["C", 0.8333, 0.6667, 0.4042], ["C", 0.8333, 0.1667, 0.4042], ["Si", 1.0, 0.5, 0.3643], ["Si", 0.1667, 0.8333, 0.3643], ["Si", 0.0, 0.0, 0.3643], ["Si", 0.1667, 0.3333, 0.3643], ["Si", 0.3333, 0.6667, 0.3643], ["Si", 0.3333, 0.1667, 0.3643], ["Si", 0.5, 0.5, 0.3643], ["Si", 0.6667, 0.8333, 0.3643], ["Si", 0.5, 1.0, 0.3643], ["Si", 0.6667, 0.3333, 0.3643], ["Si", 0.8333, 0.6667, 0.3643], ["Si", 0.8333, 0.1667, 0.3643], ["C", 0.1667, 0.6667, 0.3511], ["C", 0.3333, 0.0, 0.3511], ["C", 0.1667, 0.1667, 0.3511], ["C", 0.3333, 0.5, 0.3511], ["C", 0.5, 0.8333, 0.3511], ["C", 0.5, 0.3333, 0.3511], ["C", 0.6667, 0.6667, 0.3511], ["C", 0.8333, 0.0, 0.3511], ["C", 0.6667, 0.1667, 0.3511], ["C", 0.8333, 0.5, 0.3511], ["C", 0.0, 0.8333, 0.3511], ["C", 0.0, 0.3333, 0.3511], ["H", 0.1667, 0.6667, 0.3286], ["H", 0.3333, 0.0, 0.3286], ["H", 0.1667, 0.1667, 0.3286], ["H", 0.3333, 0.5, 0.3286], ["H", 0.5, 0.8333, 0.3286], ["H", 0.5, 0.3333, 0.3286], ["H", 0.6667, 0.6667, 0.3286], ["H", 0.8333, 0.0, 0.3286], ["H", 0.6667, 0.1667, 0.3286], ["H", 0.8333, 0.5, 0.3286], ["H", 0.0, 0.8333, 0.3286], ["H", 0.0, 0.3333, 0.3286], ["Si", 0.9983, 0.5023, 0.9997], ["Si", 0.1704, 0.8387, 0.9998], ["Si", 0.9997, 0.0039, 0.9986], ["Si", 0.1693, 0.3356, 0.0002], ["Si", 0.3376, 0.6716, 0.9994], ["Si", 0.3341, 0.1693, 0.0], ["Si", 0.5019, 0.5027, 0.0002], ["Si", 0.6667, 0.8359, 0.0006], ["Si", 0.502, 0.0029, 0.0008], ["Si", 0.6694, 0.3346, 0.0004], ["Si", 0.8316, 0.6662, 0.0012], ["Si", 0.8337, 0.1685, 0.0006], ["C", 0.1683, 0.6693, 0.012], ["C", 0.3359, 0.0044, 0.0134], ["C", 0.1678, 0.1683, 0.013], ["C", 0.334, 0.5027, 0.0129], ["C", 0.501, 0.8365, 0.0138], ["C", 0.5016, 0.3346, 0.0129], ["C", 0.6668, 0.6693, 0.0134], ["C", 0.834, 0.0021, 0.0131], ["C", 0.6683, 0.1683, 0.0136], ["C", 0.8332, 0.5008, 0.0142], ["C", 0.0009, 0.8364, 0.012], ["C", 0.0021, 0.3357, 0.0125], ["Si", 0.1669, 0.667, 0.0523], ["Si", 0.3339, 0.001, 0.053], ["Si", 0.1668, 0.1667, 0.0528], ["Si", 0.3331, 0.5004, 0.0527], ["Si", 0.5, 0.8338, 0.0531], ["Si", 0.5003, 0.3332, 0.0527], ["Si", 0.6664, 0.667, 0.053], ["Si", 0.8334, 0.0002, 0.0528], ["Si", 0.6669, 0.1667, 0.0531], ["Si", 0.8331, 0.4998, 0.0532], ["Si", 0.0002, 0.8342, 0.0524], ["Si", 0.0005, 0.3338, 0.0527], ["C", 0.1667, 0.5, 0.066], ["C", 0.3333, 0.8333, 0.066], ["C", 0.1667, 1.0, 0.066], ["C", 0.3333, 0.3333, 0.066], ["C", 0.5, 0.6667, 0.066], ["C", 0.5, 0.1667, 0.066], ["C", 0.6667, 0.5, 0.066], ["C", 0.8333, 0.8333, 0.066], ["C", 0.6667, 1.0, 0.066], ["C", 0.8333, 0.3333, 0.066], ["C", 0.0, 0.6667, 0.066], ["C", 0.0, 0.1667, 0.066], ["Si", 0.1667, 0.5, 0.1059], ["Si", 0.3333, 0.8333, 0.1059], ["Si", 0.1667, 1.0, 0.1059], ["Si", 0.3333, 0.3333, 0.1059], ["Si", 0.5, 0.6667, 0.1059], ["Si", 0.5, 0.1667, 0.1059], ["Si", 0.6667, 0.5, 0.1059], ["Si", 0.8333, 0.8333, 0.1059], ["Si", 0.6667, 1.0, 0.1059], ["Si", 0.8333, 0.3333, 0.1059], ["Si", 0.0, 0.6667, 0.1059], ["Si", 0.0, 0.1667, 0.1059], ["C", 0.1667, 0.6667, 0.1191], ["C", 0.3333, 0.0, 0.1191], ["C", 0.1667, 0.1667, 0.1191], ["C", 0.3333, 0.5, 0.1191], ["C", 0.5, 0.8333, 0.1191], ["C", 0.5, 0.3333, 0.1191], ["C", 0.6667, 0.6667, 0.1191], ["C", 0.8333, 0.0, 0.1191], ["C", 0.6667, 0.1667, 0.1191], ["C", 0.8333, 0.5, 0.1191], ["C", 0.0, 0.8333, 0.1191], ["C", 0.0, 0.3333, 0.1191], ["Si", 0.1667, 0.6667, 0.1588], ["Si", 0.3333, 0.0, 0.1588], ["Si", 0.1667, 0.1667, 0.1588], ["Si", 0.3333, 0.5, 0.1588], ["Si", 0.5, 0.8333, 0.1588], ["Si", 0.5, 0.3333, 0.1588], ["Si", 0.6667, 0.6667, 0.1588], ["Si", 0.8333, 0.0, 0.1588], ["Si", 0.6667, 0.1667, 0.1588], ["Si", 0.8333, 0.5, 0.1588], ["Si", 0.0, 0.8333, 0.1588], ["Si", 0.0, 0.3333, 0.1588], ["C", 1.0, 0.5, 0.1719], ["C", 0.1667, 0.8333, 0.1719], ["C", 0.0, 0.0, 0.1719], ["C", 0.1667, 0.3333, 0.1719], ["C", 0.3333, 0.6667, 0.1719], ["C", 0.3333, 0.1667, 0.1719], ["C", 0.5, 0.5, 0.1719], ["C", 0.6667, 0.8333, 0.1719], ["C", 0.5, 1.0, 0.1719], ["C", 0.6667, 0.3333, 0.1719], ["C", 0.8333, 0.6667, 0.1719], ["C", 0.8333, 0.1667, 0.1719], ["Si", 1.0, 0.5, 0.2117], ["Si", 0.1667, 0.8333, 0.2117], ["Si", 0.0, 0.0, 0.2117], ["Si", 0.1667, 0.3333, 0.2117], ["Si", 0.3333, 0.6667, 0.2117], ["Si", 0.3333, 0.1667, 0.2117], ["Si", 0.5, 0.5, 0.2117], ["Si", 0.6667, 0.8333, 0.2117], ["Si", 0.5, 1.0, 0.2117], ["Si", 0.6667, 0.3333, 0.2117], ["Si", 0.8333, 0.6667, 0.2117], ["Si", 0.8333, 0.1667, 0.2117], ["C", 0.1667, 0.6667, 0.225], ["C", 0.3333, 0.0, 0.225], ["C", 0.1667, 0.1667, 0.225], ["C", 0.3333, 0.5, 0.225], ["C", 0.5, 0.8333, 0.225], ["C", 0.5, 0.3333, 0.225], ["C", 0.6667, 0.6667, 0.225], ["C", 0.8333, 0.0, 0.225], ["C", 0.6667, 0.1667, 0.225], ["C", 0.8333, 0.5, 0.225], ["C", 0.0, 0.8333, 0.225], ["C", 0.0, 0.3333, 0.225], ["H", 0.1667, 0.6667, 0.2475], ["H", 0.3333, 0.0, 0.2475], ["H", 0.1667, 0.1667, 0.2475], ["H", 0.3333, 0.5, 0.2475], ["H", 0.5, 0.8333, 0.2475], ["H", 0.5, 0.3333, 0.2475], ["H", 0.6667, 0.6667, 0.2475], ["H", 0.8333, 0.0, 0.2475], ["H", 0.6667, 0.1667, 0.2475], ["H", 0.8333, 0.5, 0.2475], ["H", 0.0, 0.8333, 0.2475], ["H", 0.0, 0.3333, 0.2475], ["O", 0.4998, 0.9055, 0.6553], ["O", 0.8479, 0.8225, 0.8153], ["Ga", 0.9775, 0.9657, 0.7935], ["Nb", 0.5067, 0.3542, 0.6347], ["O", 0.1406, 0.5535, 0.9098], ["Nb", 0.317, 0.1381, 0.7954], ["O", 0.3324, 0.1731, 0.9641], ["O", 0.5056, 0.157, 0.922], ["O", 0.144, 0.0794, 0.8137], ["O", 0.9571, 0.9595, 0.7122], ["O", 0.1894, 0.6819, 0.7599], ["Nb", 0.7704, 0.7227, 0.6399], ["O", 0.3515, 0.3099, 0.66], ["O", 0.785, 0.1489, 0.6111], ["O", 0.9352, 0.6983, 0.6578], ["O", 0.9788, 0.5005, 0.966], ["O", 0.013, 0.0014, 0.6111], ["O", 0.331, 0.1878, 0.6116], ["O", 0.5461, 0.472, 0.8597], ["Nb", 0.0038, 0.6162, 0.6936], ["O", 0.2978, 0.4506, 0.7185], ["O", 0.8188, 0.647, 0.9672], ["O", 0.3613, 0.6887, 0.9653], ["O", 0.9961, 0.5067, 0.611], ["O", 0.3606, 0.8485, 0.9213], ["Ga", 0.4518, 0.1788, 0.695], ["O", 0.3271, 0.2466, 0.7645], ["Nb", 0.116, 0.9603, 0.7246], ["Nb", 0.7201, 0.6581, 0.8372], ["Nb", 0.5581, 0.9361, 0.7288], ["O", 0.2054, 0.9532, 0.9089], ["O", 0.3514, 0.9845, 0.7884], ["O", 0.8493, 0.668, 0.6081], ["Ga", 0.3991, 0.4399, 0.6901], ["O", 0.8931, 0.6337, 0.7267], ["O", 0.4133, 0.6002, 0.6684], ["O", 0.6555, 0.0071, 0.9228], ["Nb", 0.5646, 0.5397, 0.8948], ["Nb", 0.2367, 0.5501, 0.744], ["O", 0.4965, 0.4963, 0.9663], ["O", 0.9405, 0.0859, 0.7718], ["O", 0.0453, 0.1394, 0.6629], ["Nb", 0.4749, 0.4531, 0.7816], ["O", 0.4645, 0.3113, 0.8102], ["Ga", 0.1452, 0.1698, 0.6296], ["Ga", 0.3477, 0.3517, 0.9476], ["O", 0.1705, 0.8323, 0.6101], ["O", 0.5018, 0.4813, 0.6079], ["Nb", 0.8545, 0.5385, 0.9405], ["O", 0.8152, 0.552, 0.8353], ["Nb", 0.5147, 0.8108, 0.9387], ["O", 0.0879, 0.7065, 0.8126], ["O", 0.0048, 0.686, 0.9246], ["O", 0.7672, 0.1243, 0.6651], ["Nb", 0.322, 0.0026, 0.9382], ["Nb", 0.358, 0.7127, 0.6494], ["Nb", 0.8793, 0.0538, 0.6844], ["O", 0.5182, 0.6888, 0.9131], ["Nb", 0.729, 0.4486, 0.727], ["O", 0.5322, 0.1991, 0.6581], ["Ga", 0.001, 0.3722, 0.897], ["O", 0.7721, 0.3257, 0.745], ["O", 0.2251, 0.7096, 0.8625], ["O", 0.0095, 0.2204, 0.911], ["O", 0.496, 0.0043, 0.6086], ["O", 0.1065, 0.546, 0.7105], ["O", 0.998, 0.0202, 0.9645], ["O", 0.1354, 0.8222, 0.706], ["O", 0.6812, 0.3273, 0.9657], ["O", 0.5064, 0.0096, 0.9658], ["O", 0.9837, 0.4227, 0.8607], ["Ga", 0.0389, 0.6737, 0.629], ["O", 0.8343, 0.1721, 0.9655], ["O", 0.6392, 0.3093, 0.611], ["O", 0.4925, 0.0527, 0.7124], ["O", 0.6784, 0.0485, 0.758], ["O", 0.828, 0.3445, 0.918], ["O", 0.1722, 0.3255, 0.9646], ["O", 0.8034, 0.8646, 0.6647], ["O", 0.7007, 0.5136, 0.9144], ["O", 0.5372, 0.3757, 0.7047], ["O", 0.6808, 0.7941, 0.612], ["O", 0.686, 0.9265, 0.7054], ["O", 0.3423, 0.6694, 0.6111], ["Nb", 0.677, 0.1796, 0.9368], ["Nb", 0.0138, 0.6013, 0.8458], ["O", 0.6352, 0.5367, 0.6541], ["O", 0.6226, 0.4955, 0.7559], ["O", 0.7129, 0.7268, 0.8723], ["O", 0.1673, 0.6695, 0.6594], ["Nb", 0.6296, 0.1049, 0.6379], ["Ga", 0.9933, 0.1687, 0.9466], ["Ga", 0.1833, 0.8104, 0.7827], ["O", 0.4224, 0.7424, 0.7345], ["O", 0.8215, 0.444, 0.6908], ["O", 0.3415, 0.5137, 0.7739], ["O", 0.2683, 0.1197, 0.7081], ["Nb", 0.8894, 0.2067, 0.7527], ["O", 0.3898, 0.389, 0.9113], ["O", 0.0026, 0.7066, 0.875], ["O", 0.0526, 0.3838, 0.7602], ["Nb", 0.1764, 0.7331, 0.8981], ["O", 0.9269, 0.192, 0.7156], ["O", 0.1935, 0.8673, 0.9659], ["O", 0.0906, 0.9164, 0.7659], ["O", 0.5705, 0.5973, 0.8087], ["O", 0.6561, 0.836, 0.9662], ["O", 0.1633, 0.3261, 0.611]]}, "definitions": "The barrier for holes is the channel's valence edge less the insulator's, and that for electrons is the insulator's conduction edge less the channel's. By our own rule, the glass's valence edge passes over one filled level for every 20 anions, which in oxides usually puts it 0.2 to 0.7 eV under the highest, and with nitrogen can put it further. Its conduction edge passes over up to as many empty levels that are spread over fewer than ten atoms.", "run_times": ["r²SCAN and HSE06 on the channel's crystal (8 atoms): 8 s on 16 vCPUs (Intel Xeon).", "melt, quench and vibrations of the glass with PET-MAD, 6 runs (96 atoms): 2,056 to 3,158 s each on 4 vCPUs (AMD EPYC).", "r²SCAN relaxation of the glass in the DFT code, 6 runs (96 atoms): 209 to 588 s each on 16 vCPUs (AMD EPYC, Intel Xeon).", "levels of the glass in the DFT code, once with HSE06 and twice with dielectric-dependent PBE0, 6 runs (96 atoms): 271 to 577 s each on 16 vCPUs (AMD EPYC, Intel Xeon).", "melt and quench of the insulator on the channel with PET-MAD, 10 runs (276 atoms): 643 to 1,804 s each on 16 vCPUs (AMD EPYC, Intel Xeon).", "r²SCAN relaxation of the stack in the DFT code, 10 runs (372 atoms): 258 to 443 s each on 16 vCPUs (AMD EPYC, Intel Xeon)."]}